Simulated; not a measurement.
{"formula": "K2Si2O5", "space_group": "Cc", "property": "relaxed structure and ground state", "method": {"name": "LAK", "program": "VASP 6.6.1", "in_general": "The crystal is relaxed with density functional theory in VASP, a plane-wave PAW code, using LAK, a meta-GGA functional, with spin. DFT starts from a learned potential's guess (PET-MAD or PET-OMat) where that lies near the starting structure, and from the starting structure too where the guess goes far. A few collinear magnetic orders are tried wherever a moment survives, and the relaxation keeps the starting symmetry unless such an order lowers it. All this is at 0 K, for perfectly ordered crystals, without zero-point energy, spin–orbit coupling, a Hubbard U or long-range dispersion forces. VASP gives the energies, forces and stresses, and our own optimiser moves the atoms and the cell, with the stress corrected for the finite cutoff."}, "values": {"volume_Å3_per_atom": 15.16, "density_g_per_cm3": 2.61, "formation_energy_eV_per_atom": -2.743, "band_gap_eV": 4.94, "least_direct_gap_eV": 4.94, "magnetic_order": "none"}, "structure": {"cell": {"a": 16.344, "b": 11.235, "c": 9.92, "beta": 116.02}, "sites": [["K", "4a", 0, 0.0149, 0], ["K", "4a", 0.0196, 0.2386, 0.7644], ["K", "4a", 0.0596, 0.4769, 0.9481], ["K", "4a", 0.1572, 0.224, 0.6049], ["K", "4a", 0.3078, 0.2322, 0.0016], ["K", "4a", 0.3615, 0.2422, 0.4123], ["Si", "4a", 0.1044, 0.2707, 0.219], ["Si", "4a", 0.1984, 0.0256, 0.3581], ["Si", "4a", 0.2197, 0.4841, 0.805], ["Si", "4a", 0.3263, 0.0181, 0.7037], ["Si", "4a", 0.3409, 0.4822, 0.6454], ["Si", "4a", 0.4447, 0.2521, 0.8048], ["O", "4a", 0.0405, 0.2982, 0.3069], ["O", "4a", 0.0463, 0.2425, 0.0487], ["O", "4a", 0.1159, 0.0571, 0.7662], ["O", "4a", 0.1598, 0.3814, 0.8221], ["O", "4a", 0.166, 0.3906, 0.2422], ["O", "4a", 0.1794, 0.1699, 0.3239], ["O", "4a", 0.2344, 0.0141, 0.5415], ["O", "4a", 0.2542, 0.44, 0.6783], ["O", "4a", 0.2886, 0.0094, 0.8327], ["O", "4a", 0.3085, 0.482, 0.4626], ["O", "4a", 0.3634, 0.1558, 0.7113], ["O", "4a", 0.3805, 0.396, 0.223], ["O", "4a", 0.398, 0.0826, 0.229], ["O", "4a", 0.415, 0.3715, 0.6977], ["O", "4a", 0.4613, 0.2749, 0.9707]], "relaxed_in": "LAK", "starting_structure": "a measured one from the Crystallography Open Database", "before_relaxation": {"space_group": "Cc", "cell": {"a": 16.322, "b": 11.243, "c": 9.919, "beta": 115.97}, "sites": [["K", "4a", 0, 0.0149, 0], ["K", "4a", 0.0161, 0.2396, 0.7638], ["K", "4a", 0.0547, 0.4792, 0.95], ["K", "4a", 0.1553, 0.2254, 0.6055], ["K", "4a", 0.3037, 0.2333, 0.0013], ["K", "4a", 0.3578, 0.2432, 0.4129], ["Si", "4a", 0.1009, 0.27, 0.2184], ["Si", "4a", 0.1951, 0.0246, 0.3571], ["Si", "4a", 0.2157, 0.486, 0.8062], ["Si", "4a", 0.3231, 0.0186, 0.7031], ["Si", "4a", 0.3374, 0.4822, 0.6475], ["Si", "4a", 0.4413, 0.2522, 0.8048], ["O", "4a", 0.0373, 0.2969, 0.3052], ["O", "4a", 0.0428, 0.2431, 0.0485], ["O", "4a", 0.1147, 0.0592, 0.7687], ["O", "4a", 0.1551, 0.384, 0.8209], ["O", "4a", 0.1637, 0.3885, 0.2445], ["O", "4a", 0.1739, 0.1672, 0.3204], ["O", "4a", 0.2318, 0.0157, 0.5409], ["O", "4a", 0.2513, 0.4411, 0.6821], ["O", "4a", 0.2847, 0.0087, 0.8315], ["O", "4a", 0.3049, 0.4824, 0.4651], ["O", "4a", 0.3608, 0.1557, 0.713], ["O", "4a", 0.3781, 0.3965, 0.2247], ["O", "4a", 0.3949, 0.0816, 0.2278], ["O", "4a", 0.411, 0.3718, 0.6987], ["O", "4a", 0.4587, 0.2742, 0.9705]]}}, "measured": ["Measured at 150 K: a = 16.322 Å, b = 11.243 Å, c = 9.919 Å and β = 115.97° (Acta Crystallographica B, 1998; COD 2003026). The relaxed volume is the same. In the measured cell, the relaxed fractional coordinates put every atom within 0.06 Å of its measured place."], "notes_on_the_results": {"notes": ["Relaxed K₂Si₂O₅: space group Cc, 54 atoms in the primitive cell, 15.16 Å³ per atom, 2.61 g/cm³", "Neighbours: K1 has 7 O at 2.61 to 3.14 Å [3 more O at 3.61 to 3.70 Å]. K2 has 6 O at 2.57 to 2.74 Å [KO₆ octahedron, angles 83 to 101°]. K3 has 6 O at 2.67 to 3.13 Å and 1 K at 3.14 Å [2 more O at 3.54 to 3.64 Å]. K4 has 8 O at 2.73 to 3.15 Å [1 more O at 3.36 Å]. K5 has 7 O at 2.68 to 3.24 Å [2 more O at 3.48 to 3.57 Å]. K6 has 9 O at 2.67 to 3.33 Å [2 more O at 3.75 to 3.85 Å]. Si1, Si2, Si3, Si4, Si5 and Si6 have 4 O at 1.56 to 1.66 Å [SiO₄ tetrahedron, angles 100 to 118°]. O1, O6, O7, O8, O9 and O11 have 2 Si at 1.65 to 1.66 Å (132 to 146° apart) and 2 K at 2.81 to 3.15 Å. O2, O4, O12, O13 and O15 have 1 Si at 1.56 to 1.57 Å and 4 K at 2.61 to 2.88 Å. O3 has 1 Si at 1.56 Å and 3 K (1 at 2.57, 1 at 2.61 and 1 at 2.73 Å). O5 has 2 Si at 1.63 and 1.64 Å (163° apart) and 2 K at 2.83 and 3.33 Å. O10 and O14 have 2 Si at 1.65 Å (140 to 142° apart) and 3 K at 2.94 to 3.24 Å. The shortest Si–Si distance is 3.03 Å and K–Si 3.35 Å.", "Formation energy: −2.743 eV per atom, from bcc K (space group Im-3m), Si (space group Fd-3m) and O₂ molecules.", "Magnetism: no moments survive from a start with parallel spins.", "Band gap (LAK): 4.94 eV, direct, at Γ."]}, "run_times": {"this_calculation": ["The learned potential PET-MAD, first guess at the structure, which DFT may not use (54 atoms): 21 s on 4 vCPUs (AMD EPYC).", "VASP, LAK single point, 2 runs (54 atoms): 8.3 min (24 k-points) and 9.3 min (9 k-points, spin-polarised, light settings) on 16 vCPUs (AMD EPYC).", "The learned potential PET-OMat, finite-difference Hessian to precondition DFT's relaxation (54 atoms): 22 s on 4 vCPUs (Intel Xeon).", "VASP, LAK relaxation (54 atoms, 9 k-points, 6 steps): 26 min on 16 vCPUs (AMD EPYC).", "VASP, LAK single point with band energies (54 atoms, 12 k-points, bands at 58 k-points): 42 min on 16 vCPUs (AMD EPYC).", "Together these used 23 vCPU-hours."]}}